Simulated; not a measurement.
{"formula": "EuIr2GeSi", "space_group": "I4mm", "property": "relaxed structure and formation energy", "method": {"name": "r²SCAN", "program": "our DFT code", "known_error": "On alloys and other crystals with few anions or none in our tests, it missed measured formation enthalpies by 0.05 eV per atom and volumes by 1.5% on average. Its competing phases and elements may have used any of our builds. Put on one zero, their energies agreed within 0.13 meV per atom in nine of ten, but about one magnetic run in fifty ended in another state."}, "notes": ["A learned potential took the relaxation's first steps, and DFT finished it. No distortion of lower symmetry was looked for, except any that an order of spins or orbitals brings, so the crystal may be unstable against one.", "The values with spin–orbit coupling rest on a further run, with no atom moved and the spins started along c. All the others leave it out. In our tests on six compounds, our DFT code and VASP differed by 0.01 eV per atom on average in the coupling's effect on the formation energy.", "The hull is built from a list of measured and predicted phases of these elements, in the same method. Most of those were relaxed by a learned potential and then loosely by DFT, which in a few left the potential's cell as it was.", "In our tests the cohesive energies of 22 transition metals missed by 0.4 eV per atom on average, and a compound carries its elements' errors in proportion.", "The states at the Fermi level are averaged over about 0.1 eV.", "Our list of phases has no other structure of this formula, so none was compared.", "r²SCAN puts Eu's filled 4f levels too high, which narrows the gap of a compound of divalent Eu or closes it, and its volume can be 5% too small. It also binds trivalent Eu too weakly, by about 0.6 eV for each Eu atom beyond its usual error, in our test against measurement.", "r²SCAN can choose the wrong magnetic order in a metal."], "caution": "Some of these results are doubtful; see the notes after them.", "structure": {"cell": {"a": 4.135, "c": 10.347}, "sites": [["Eu", "2a", 0, 0, 0], ["Ir", "4b", 0, 0.5, 0.2451], ["Ge", "2a", 0, 0, 0.3782], ["Si", "2a", 0, 0, 0.6322]], "relaxed_in": "r²SCAN", "before_relaxation": {"source": "a calculated one from the Open Quantum Materials Database", "space_group": "I4mm", "cell": {"a": 4.157, "c": 10.372}, "sites": [["Eu", "2a", 0, 0, 0], ["Ir", "4b", 0, 0.5, 0.2459], ["Ge", "2a", 0, 0, 0.3797], ["Si", "2a", 0, 0, 0.6326]]}}, "values": {"formation_energy_eV_per_atom": -0.922, "energy_above_hull_meV_per_atom": 0, "cohesive_energy_eV_per_atom": 5.92, "band_gap_eV": 0.0, "states_at_fermi_level_per_eV_per_atom": 0.48, "unenhanced_sommerfeld_coefficient_mJ_per_K2_per_mol_of_atoms": 1.14, "density_g_per_cm3": 11.96, "volume_Å3_per_atom": 17.69, "magnetic_order": "ferromagnetic", "kind_of_order_is_decided_in_this_method": false, "net_moment_μB_per_formula_unit": 6.9, "formation_energy_with_spin_orbit_eV_per_atom": -0.909, "band_gap_with_spin_orbit_eV": 0.0, "states_at_fermi_level_with_spin_orbit_per_eV_per_atom": 0.59, "dimensions_of_bonding": 3, "is_polar": true, "nearest_neighbours_Å": {"Ir–Si": 2.37, "Ir–Ge": 2.48, "Eu–Ge": 3.18}, "neighbours": {"Eu": "4 Ge at 3.18 Å, 4 Si at 3.23 Å and 8 Ir (4 at 3.27 and 4 at 3.35 Å) [1 more Si at 3.81 Å]", "Ir": "2 Si at 2.37 Å, 2 Ge at 2.48 Å, 4 Ir at 2.92 Å and 4 Eu (2 at 3.27 and 2 at 3.35 Å)", "Ge": "4 Ir at 2.48 Å, 1 Si at 2.63 Å and 4 Eu at 3.18 Å", "Si": "4 Ir at 2.37 Å, 1 Ge at 2.63 Å and 4 Eu at 3.23 Å [1 more Eu at 3.81 Å]"}, "lowest_mixture_of_other_formulas": [{"formula": "EuIr2Ge2", "space_group": "I4/mmm", "share_of_atoms": 0.5, "formation_energy_eV_per_atom": -0.778, "structure_is_from": "the Materials Project"}, {"formula": "EuIr2Si2", "space_group": "I4/mmm", "share_of_atoms": 0.5, "formation_energy_eV_per_atom": -1.053, "structure_is_from": "the Materials Project"}], "energy_above_that_mixture_meV_per_atom": -7}, "notes_on_the_results": {"notes": ["The formation energy is relative to distorted bcc Eu (antiferromagnetic in r²SCAN), fcc Ir, diamond Ge and diamond Si.", "The relaxed crystal is itself among the listed phases, one from OQMD.", "The magnetic order is undecided, since the lowest states are too close to rank with confidence."]}, "run_times": {"relaxation_and_ground_state": ["The learned potential PET-OMat, first guess at the structure, which DFT may not use (5 atoms): 13 s on 4 vCPUs (Intel Xeon).", "Our DFT code, r²SCAN single point, 8 runs (spin-polarised): from 11 s (5 atoms, 128 k-points) to 75 s (5 atoms, 972 k-points) on 4 vCPUs (Intel Xeon), summing to 4.4 min.", "Our DFT code, r²SCAN single point, 2 runs (10 atoms, spin-polarised): 24 s (288 k-points, light settings) and 27 s (576 k-points) on 16 vCPUs (Intel Xeon).", "Our DFT code, r²SCAN relaxation (5 atoms, 512 k-points, spin-polarised, 6 steps): 14 s on 16 vCPUs (Intel Xeon).", "Our DFT code, r²SCAN single point with band energies (5 atoms, 1,152 k-points, bands at 210 k-points, spin-polarised): 23 s on 16 vCPUs (Intel Xeon).", "Our DFT code, r²SCAN single point with density of states (5 atoms, 243 k-points, 1,944-point k-mesh for the density of states, spin-polarised): 29 s on 4 vCPUs (Intel Xeon).", "Our DFT code, r²SCAN+SOC single point with density of states (5 atoms, 243 k-points, 1,944-point k-mesh for the density of states): 16 s on 16 vCPUs (Intel Xeon).", "Together these used 48 vCPU-minutes."]}}